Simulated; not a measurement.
{"formula": "Sr3Ir2Sn2", "space_group": "Pbcm", "property": "Bader charges", "method": {"name": "r²SCAN, with Bader's analysis of the density", "program": "our DFT code", "known_error": "In our tests on over 100 crystals, our DFT code's and VASP's mean charges of an element differed by 0.01 e in the median, and by about 0.3 e at most, in perchlorates, where our DFT code's match a calculation with all the electrons."}, "notes": ["Sites are numbered by element in the order of the structure's list, and are given only where an element's atoms differ by 0.05 e or more.", "A Bader charge is not an oxidation state: in a salt it's usually smaller, and in an alloy it also counts how the atoms share the space.", "Our own script averages the atoms' charges, and gives any maximum of the density on a bond between two like atoms of a non-metal or metalloid to those atoms.", "Electrons between the atoms, as in an electride, count as an atom's unless the density has a maximum there.", "The values leave out spin–orbit coupling."], "structure": {"cell": {"a": 6.221, "b": 8.443, "c": 14.379}, "sites": [["Sr", "4d", 0.1291, 0.2374, 0.25], ["Sr", "8e", 0.3514, 0.6048, 0.5942], ["Ir", "8e", 0.1325, 0.5304, 0.0905], ["Sn", "4c", 0.1129, 0.25, 0], ["Sn", "4d", 0.348, 0.586, 0.25]], "relaxed_in": "r²SCAN", "starting_structure": "a calculated one from the Alexandria database"}, "values": {"mean_charges_e": {"Sr": 1.33, "Ir": -1.53, "Sn": -0.47}, "charges_of_unlike_sites_e": {"Sn1": -0.05, "Sn2": -0.88}, "mean_basin_volumes_Å3": {"Sr": 20.2, "Ir": 31.4, "Sn": 32.6}}, "ground_state": {"method": "r²SCAN", "program": "our DFT code", "energy_above_hull_meV_per_atom": 14, "magnetic_order": "none"}, "run_times": {"this_property": ["Our DFT code, r²SCAN single point with Bader charges (28 atoms, 120 k-points): 63 s on 16 vCPUs (Intel Xeon)."]}}